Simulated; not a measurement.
{"formula": "Sc5Si6", "space_group": "Cmmm", "property": "Bader charges", "method": {"name": "r²SCAN, with Bader's analysis of the density", "program": "our DFT code", "known_error": "In our tests on over 100 crystals, our DFT code's and VASP's mean charges of an element differed by 0.01 e in the median, and by about 0.3 e at most, in perchlorates, where our DFT code's match a calculation with all the electrons."}, "notes": ["Sites are numbered by element in the order of the structure's list, and are given only where an element's atoms differ by 0.05 e or more.", "A Bader charge is not an oxidation state: in a salt it's usually smaller, and in an alloy it also counts how the atoms share the space.", "Our own script averages the atoms' charges, and gives any maximum of the density on a bond between two like atoms of a non-metal or metalloid to those atoms.", "Electrons between the atoms, as in an electride, count as an atom's unless the density has a maximum there."], "structure": {"cell": {"a": 3.702, "b": 26.775, "c": 3.942}, "sites": [["Sc", "2a", 0, 0, 0], ["Sc", "4i", 0, 0.3843, 0], ["Sc", "4j", 0, 0.1988, 0.5], ["Si", "4i", 0, 0.2795, 0], ["Si", "4j", 0, 0.0972, 0.5], ["Si", "4j", 0, 0.4576, 0.5]], "relaxed_in": "r²SCAN", "starting_structure": "a calculated one from the Alexandria database"}, "values": {"mean_charges_e": {"Sc": 1.47, "Si": -1.22}, "charges_of_unlike_sites_e": {"Sc1": 1.53, "Sc2": 1.45, "Sc3": 1.46, "Si1": -1.44, "Si2": -1.19, "Si3": -1.04}, "mean_basin_volumes_Å3": {"Sc": 11.7, "Si": 22.8}}, "ground_state": {"method": "r²SCAN", "program": "our DFT code", "energy_above_hull_meV_per_atom": 29, "magnetic_order": "none"}, "run_times": {"this_property": ["Our DFT code, r²SCAN single point with Bader charges (11 atoms, 585 k-points): 8 s on 16 vCPUs (AMD EPYC)."]}}